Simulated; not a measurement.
{"formula": "InGa3O6", "space_group": "Cm", "property": "electronic permittivity and Born charges", "method": {"name": "HSE06 perturbation theory, with the ions held, on the structure from r²SCAN", "program": "dft", "known_error": "In our tests of HSE06 on 19 crystals without moments, the electronic permittivity was typically 2% from the measured one, and at worst 35% too low."}, "notes": ["Those differ slightly, which adds to the error of any difference between the runs, and can by itself fail a check.", "The indices and the reflectance, at normal incidence, hold well below the gap and above the vibrations, and the polarisability is by Clausius and Mossotti's relation. A single permittivity is a mean over directions, and the single index and the reflectance follow from the mean electronic permittivity. The principal indices are listed lowest first, and the birefringence is their spread.", "Tensors have x along a and y in the plane of a and b, and a Born tensor is that of the atom at its site's listed position, with a row for each direction of the field. An element's sites are numbered in the structure's order.", "The structure's stability wasn't tested in HSE06.", "The remaining notes are on the crystal's structure and ground state.", "The gap of an oxide of Zn, Cd, In or tetravalent Sn in r²SCAN is often half the real one."], "caution": "Some of these results are doubtful; see the notes after them.", "structure": {"cell": {"a": 11.506, "b": 3.174, "c": 6.763, "beta": 109.02}, "sites": [["In", "2a", 0, 0, 0], ["Ga", "2a", 0.2506, 0, 0.656], ["Ga", "2a", 0.4943, 0, 0.5226], ["Ga", "2a", 0.7876, 0, 0.2452], ["O", "2a", 0.3602, 0, 0.9164], ["O", "2a", 0.3065, 0, 0.4133], ["O", "2a", 0.6669, 0, 0.5822], ["O", "2a", 0.6329, 0, 0.074], ["O", "2a", 0.9572, 0, 0.291], ["O", "2a", 0.9924, 0, 0.6826]], "relaxed_in": "r²SCAN", "starting_structure": "a calculated one from the Alexandria database"}, "values": {"electronic_permittivity": 3.66, "refractive_index": 1.91, "principal_refractive_indices": [1.879, 1.926, 1.937], "birefringence": 0.058, "reflectance_below_the_gap": 0.098, "electronic_polarisability_Å3_per_formula_unit": 13.1, "electronic_permittivity_tensor": [[3.66, 0, 0.11], [0, 3.71, 0], [0.11, 0, 3.63]], "born_charges_e": [{"site": "In", "mean": 3.38, "tensor": [[3.25, 0, -0.22], [0, 3.45, 0], [0.09, 0, 3.43]]}, {"site": "Ga1", "mean": 2.94, "tensor": [[2.88, 0, 0.15], [0, 3.01, 0], [-0.01, 0, 2.93]]}, {"site": "Ga2", "mean": 3.23, "tensor": [[3.13, 0, 0.31], [0, 3.57, 0], [0.23, 0, 2.99]]}, {"site": "Ga3", "mean": 2.91, "tensor": [[3.06, 0, 0.34], [0, 2.93, 0], [0.2, 0, 2.75]]}, {"site": "O1", "mean": -2.04, "tensor": [[-1.92, 0, -0.26], [0, -2.05, 0], [-0.31, 0, -2.16]]}, {"site": "O2", "mean": -2.15, "tensor": [[-2.01, 0, 0.16], [0, -2.27, 0], [0.17, 0, -2.18]]}, {"site": "O3", "mean": -2.05, "tensor": [[-2.41, 0, -0.37], [0, -2.37, 0], [-0.23, 0, -1.37]]}, {"site": "O4", "mean": -2.01, "tensor": [[-2.35, 0, -0.55], [0, -2.0, 0], [-0.74, 0, -1.69]]}, {"site": "O5", "mean": -2.11, "tensor": [[-1.96, 0, 0.18], [0, -1.99, 0], [0.29, 0, -2.37]]}, {"site": "O6", "mean": -2.1, "tensor": [[-1.67, 0, 0.26], [0, -2.29, 0], [0.3, 0, -2.34]]}]}, "ground_state": {"method": "r²SCAN", "program": "dft", "energy_above_hull_meV_per_atom": 96, "magnetic_order": "none"}, "notes_on_the_results": {"notes": ["The field's k-mesh was a little too coarse. So HSE06's response is corrected by two thirds of the change that r²SCAN shows from that mesh to a converged one, since HSE06's electronic permittivity changed by about that share in our tests. Uncorrected, the mean electronic permittivity is 3.63.", "The remaining notes are on the crystal's structure and ground state.", "The crystal's relaxation moved far from the starting structure."]}, "run_times": {"this_property": ["HSE06 single point (10 atoms, 36 k-points): 11 s on 16 vCPUs (AMD EPYC).", "HSE06 DFPT permittivity and Born charges with their ground state (10 atoms, 36 k-points): 3.8 min on 16 vCPUs (AMD EPYC).", "r²SCAN DFPT permittivity and Born charges with their ground state (10 atoms, 36 k-points): 53 s on 4 vCPUs (AMD EPYC).", "r²SCAN DFPT permittivity and Born charges with their ground state (10 atoms, 135 k-points, 135-point k-mesh for the density and further k-points of its own for the field's response): 26 s on 16 vCPUs (AMD EPYC).", "Together these used 73 vCPU-minutes."]}}